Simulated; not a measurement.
{"material": "amorphous In₀.₇B₀.₃O₁.₀₉N₀.₂₇ on 4H-SiC", "family": "amorphous insulators on GaN and silicon carbide", "design": {"channel": "4H-SiC", "host": "In", "guest": "B", "share": 0.3, "nitrogen": 0.2}, "what": "one periodic stack of amorphous In₀.₇B₀.₃O₁.₀₉N₀.₂₇ and 4H-SiC(0001), with two interfaces", "formula": "In35B15C120H24N16O63Si120", "method": "Quenched from the melt with the learned potential PET-MAD, and partly relaxed in r²SCAN with the channel's inner planes held. The barriers use this stack's line-up, HSE06 edges for the channel, and dielectric-dependent PBE0 edges for the vibrating glass. The channel is two mirrored halves, whose backs are capped with hydrogen and face each other across a gap.", "check_against_measurements": {"summary": "Barriers for holes were compared with 18 photoemission values from three groups, mostly of simple oxides on GaN. A change of insulator within one group's values was 0.63 eV off, against 1.03 eV for predicting no change, but among the metal oxides alone it was hardly better than predicting no change. Barriers for electrons failed the same check (1.6 eV off, no better than no change), and oxynitrides, the interface's own dipole and the other properties are unchecked.", "properties": {"barrier for holes": {"bar": "missed, with an error in a change of 0.63 eV, where 0.5 was allowed and predicting no change gives 1.03", "least_change_taken_as_resolved": "0.65 eV"}}, "failed": {"barrier for electrons": "an error in a change of 1.63 eV, against a bar of 0.50 and 1.60 for predicting no change"}}, "caveats": ["By our own rule, a cell is partly crystallised if its cations' strongest Bragg peak is over half a perfect crystal's. Glassy ones have 0.15 to 0.4 of it, and some lie between.", "The hybrid's gaps of these glasses can miss those of real films by about 2 eV either way. Silica's is 9.9 eV against a measured 8.9 (Afanas'ev and Stesmans, 2000), and MgO's barriers on GaN are 2.3 eV for holes and 0.1 for electrons, against a measured 1.2 and 2.8 (Supardan and colleagues, 2019)."], "caution": "Some of these results are doubtful; see the notes after them.", "quench_ps": 13.8, "partly_crystallised": false, "strongest_bragg_peak_of_the_cations": 0.189, "barriers_ev": {"electrons": -1.43, "holes": 1.191}, "r2scan_gap_at_one_k_point_ev": 0.983, "largest_force_left_ev_angstrom": 0.595, "structure_from_learned_potential": {"lattice_angstrom": [[9.228, 5.328, 0.0], [-9.228, 5.328, 0.0], [0.0, 0.0, 46.525]], "sites_fractional": [["Si", 0.9937, 0.4966, 0.5906], ["Si", 0.1632, 0.8327, 0.5909], ["Si", 0.9987, 0.0019, 0.5895], ["Si", 0.1663, 0.3351, 0.5887], ["Si", 0.3329, 0.6651, 0.5893], ["Si", 0.3309, 0.1636, 0.5871], ["Si", 0.5017, 0.4997, 0.5905], ["Si", 0.6612, 0.8364, 0.5893], ["Si", 0.4981, 0.9974, 0.5884], ["Si", 0.6677, 0.3313, 0.5892], ["Si", 0.8323, 0.6685, 0.5888], ["Si", 0.8332, 0.1709, 0.5868], ["C", 0.1622, 0.6647, 0.5774], ["C", 0.3304, 0.9964, 0.5755], ["C", 0.1642, 0.1666, 0.5753], ["C", 0.3341, 0.4992, 0.5755], ["C", 0.4968, 0.8319, 0.5746], ["C", 0.5008, 0.3317, 0.576], ["C", 0.6656, 0.6698, 0.5762], ["C", 0.8324, 0.0016, 0.5762], ["C", 0.6648, 0.166, 0.5746], ["C", 0.8311, 0.4998, 0.5758], ["C", 0.9998, 0.836, 0.5759], ["C", 0.0004, 0.336, 0.5749], ["Si", 0.1654, 0.6661, 0.5358], ["Si", 0.3324, 0.9986, 0.535], ["Si", 0.166, 0.1666, 0.5348], ["Si", 0.3338, 0.5, 0.5352], ["Si", 0.4993, 0.8327, 0.5347], ["Si", 0.5006, 0.3334, 0.5352], ["Si", 0.666, 0.6672, 0.5354], ["Si", 0.8332, 0.9999, 0.535], ["Si", 0.666, 0.1666, 0.5345], ["Si", 0.833, 0.4998, 0.5352], ["Si", 0.0003, 0.8341, 0.5353], ["Si", 0.0005, 0.3346, 0.5347], ["C", 0.1667, 0.5, 0.5215], ["C", 0.3333, 0.8333, 0.5215], ["C", 0.1667, 1.0, 0.5215], ["C", 0.3333, 0.3333, 0.5215], ["C", 0.5, 0.6667, 0.5215], ["C", 0.5, 0.1667, 0.5215], ["C", 0.6667, 0.5, 0.5215], ["C", 0.8333, 0.8333, 0.5215], ["C", 0.6667, 1.0, 0.5215], ["C", 0.8333, 0.3333, 0.5215], ["C", 0.0, 0.6667, 0.5215], ["C", 0.0, 0.1667, 0.5215], ["Si", 0.1667, 0.5, 0.4808], ["Si", 0.3333, 0.8333, 0.4808], ["Si", 0.1667, 1.0, 0.4808], ["Si", 0.3333, 0.3333, 0.4808], ["Si", 0.5, 0.6667, 0.4808], ["Si", 0.5, 0.1667, 0.4808], ["Si", 0.6667, 0.5, 0.4808], ["Si", 0.8333, 0.8333, 0.4808], ["Si", 0.6667, 1.0, 0.4808], ["Si", 0.8333, 0.3333, 0.4808], ["Si", 0.0, 0.6667, 0.4808], ["Si", 0.0, 0.1667, 0.4808], ["C", 0.1667, 0.6667, 0.4672], ["C", 0.3333, 0.0, 0.4672], ["C", 0.1667, 0.1667, 0.4672], ["C", 0.3333, 0.5, 0.4672], ["C", 0.5, 0.8333, 0.4672], ["C", 0.5, 0.3333, 0.4672], ["C", 0.6667, 0.6667, 0.4672], ["C", 0.8333, 0.0, 0.4672], ["C", 0.6667, 0.1667, 0.4672], ["C", 0.8333, 0.5, 0.4672], ["C", 0.0, 0.8333, 0.4672], ["C", 0.0, 0.3333, 0.4672], ["Si", 0.1667, 0.6667, 0.4267], ["Si", 0.3333, 0.0, 0.4267], ["Si", 0.1667, 0.1667, 0.4267], ["Si", 0.3333, 0.5, 0.4267], ["Si", 0.5, 0.8333, 0.4267], ["Si", 0.5, 0.3333, 0.4267], ["Si", 0.6667, 0.6667, 0.4267], ["Si", 0.8333, 0.0, 0.4267], ["Si", 0.6667, 0.1667, 0.4267], ["Si", 0.8333, 0.5, 0.4267], ["Si", 0.0, 0.8333, 0.4267], ["Si", 0.0, 0.3333, 0.4267], ["C", 1.0, 0.5, 0.4133], ["C", 0.1667, 0.8333, 0.4133], ["C", 0.0, 0.0, 0.4133], ["C", 0.1667, 0.3333, 0.4133], ["C", 0.3333, 0.6667, 0.4133], ["C", 0.3333, 0.1667, 0.4133], ["C", 0.5, 0.5, 0.4133], ["C", 0.6667, 0.8333, 0.4133], ["C", 0.5, 1.0, 0.4133], ["C", 0.6667, 0.3333, 0.4133], ["C", 0.8333, 0.6667, 0.4133], ["C", 0.8333, 0.1667, 0.4133], ["Si", 1.0, 0.5, 0.3725], ["Si", 0.1667, 0.8333, 0.3725], ["Si", 0.0, 0.0, 0.3725], ["Si", 0.1667, 0.3333, 0.3725], ["Si", 0.3333, 0.6667, 0.3725], ["Si", 0.3333, 0.1667, 0.3725], ["Si", 0.5, 0.5, 0.3725], ["Si", 0.6667, 0.8333, 0.3725], ["Si", 0.5, 1.0, 0.3725], ["Si", 0.6667, 0.3333, 0.3725], ["Si", 0.8333, 0.6667, 0.3725], ["Si", 0.8333, 0.1667, 0.3725], ["C", 0.1667, 0.6667, 0.359], ["C", 0.3333, 0.0, 0.359], ["C", 0.1667, 0.1667, 0.359], ["C", 0.3333, 0.5, 0.359], ["C", 0.5, 0.8333, 0.359], ["C", 0.5, 0.3333, 0.359], ["C", 0.6667, 0.6667, 0.359], ["C", 0.8333, 0.0, 0.359], ["C", 0.6667, 0.1667, 0.359], ["C", 0.8333, 0.5, 0.359], ["C", 0.0, 0.8333, 0.359], ["C", 0.0, 0.3333, 0.359], ["H", 0.1667, 0.6667, 0.336], ["H", 0.3333, 0.0, 0.336], ["H", 0.1667, 0.1667, 0.336], ["H", 0.3333, 0.5, 0.336], ["H", 0.5, 0.8333, 0.336], ["H", 0.5, 0.3333, 0.336], ["H", 0.6667, 0.6667, 0.336], ["H", 0.8333, 0.0, 0.336], ["H", 0.6667, 0.1667, 0.336], ["H", 0.8333, 0.5, 0.336], ["H", 0.0, 0.8333, 0.336], ["H", 0.0, 0.3333, 0.336], ["Si", 0.0004, 0.5008, 0.9993], ["Si", 0.1642, 0.8362, 0.0003], ["Si", 0.0026, 0.0032, 0.9993], ["Si", 0.1683, 0.3371, 0.9977], ["Si", 0.3314, 0.6696, 0.0012], ["Si", 0.3382, 0.1735, 0.9991], ["Si", 0.5025, 0.5054, 0.9993], ["Si", 0.6688, 0.8355, 0.9997], ["Si", 0.4989, 0.0016, 0.9987], ["Si", 0.6675, 0.3362, 0.9988], ["Si", 0.835, 0.6702, 0.998], ["Si", 0.8319, 0.1675, 0.9989], ["C", 0.1648, 0.6685, 0.0144], ["C", 0.335, 0.0039, 0.0133], ["C", 0.1688, 0.1703, 0.0128], ["C", 0.3341, 0.5023, 0.0134], ["C", 0.5019, 0.8371, 0.0135], ["C", 0.5032, 0.3389, 0.0135], ["C", 0.6679, 0.6694, 0.0136], ["C", 0.835, 0.0033, 0.0133], ["C", 0.6659, 0.168, 0.0129], ["C", 0.834, 0.5024, 0.0129], ["C", 0.9993, 0.8368, 0.0141], ["C", 0.0001, 0.3333, 0.013], ["Si", 0.1658, 0.6667, 0.0541], ["Si", 0.3337, 0.0009, 0.0536], ["Si", 0.1669, 0.1672, 0.0533], ["Si", 0.3332, 0.4998, 0.0536], ["Si", 0.5009, 0.8343, 0.0538], ["Si", 0.5008, 0.3345, 0.0536], ["Si", 0.6671, 0.6673, 0.0536], ["Si", 0.8334, 0.0001, 0.0536], ["Si", 0.6665, 0.1669, 0.0534], ["Si", 0.8334, 0.5007, 0.0533], ["Si", 0.9996, 0.8337, 0.0538], ["Si", 0.0001, 0.333, 0.0533], ["C", 0.1667, 0.5, 0.0675], ["C", 0.3333, 0.8333, 0.0675], ["C", 0.1667, 1.0, 0.0675], ["C", 0.3333, 0.3333, 0.0675], ["C", 0.5, 0.6667, 0.0675], ["C", 0.5, 0.1667, 0.0675], ["C", 0.6667, 0.5, 0.0675], ["C", 0.8333, 0.8333, 0.0675], ["C", 0.6667, 1.0, 0.0675], ["C", 0.8333, 0.3333, 0.0675], ["C", 0.0, 0.6667, 0.0675], ["C", 0.0, 0.1667, 0.0675], ["Si", 0.1667, 0.5, 0.1082], ["Si", 0.3333, 0.8333, 0.1082], ["Si", 0.1667, 1.0, 0.1082], ["Si", 0.3333, 0.3333, 0.1082], ["Si", 0.5, 0.6667, 0.1082], ["Si", 0.5, 0.1667, 0.1082], ["Si", 0.6667, 0.5, 0.1082], ["Si", 0.8333, 0.8333, 0.1082], ["Si", 0.6667, 1.0, 0.1082], ["Si", 0.8333, 0.3333, 0.1082], ["Si", 0.0, 0.6667, 0.1082], ["Si", 0.0, 0.1667, 0.1082], ["C", 0.1667, 0.6667, 0.1218], ["C", 0.3333, 0.0, 0.1218], ["C", 0.1667, 0.1667, 0.1218], ["C", 0.3333, 0.5, 0.1218], ["C", 0.5, 0.8333, 0.1218], ["C", 0.5, 0.3333, 0.1218], ["C", 0.6667, 0.6667, 0.1218], ["C", 0.8333, 0.0, 0.1218], ["C", 0.6667, 0.1667, 0.1218], ["C", 0.8333, 0.5, 0.1218], ["C", 0.0, 0.8333, 0.1218], ["C", 0.0, 0.3333, 0.1218], ["Si", 0.1667, 0.6667, 0.1624], ["Si", 0.3333, 0.0, 0.1624], ["Si", 0.1667, 0.1667, 0.1624], ["Si", 0.3333, 0.5, 0.1624], ["Si", 0.5, 0.8333, 0.1624], ["Si", 0.5, 0.3333, 0.1624], ["Si", 0.6667, 0.6667, 0.1624], ["Si", 0.8333, 0.0, 0.1624], ["Si", 0.6667, 0.1667, 0.1624], ["Si", 0.8333, 0.5, 0.1624], ["Si", 0.0, 0.8333, 0.1624], ["Si", 0.0, 0.3333, 0.1624], ["C", 1.0, 0.5, 0.1758], ["C", 0.1667, 0.8333, 0.1758], ["C", 0.0, 0.0, 0.1758], ["C", 0.1667, 0.3333, 0.1758], ["C", 0.3333, 0.6667, 0.1758], ["C", 0.3333, 0.1667, 0.1758], ["C", 0.5, 0.5, 0.1758], ["C", 0.6667, 0.8333, 0.1758], ["C", 0.5, 1.0, 0.1758], ["C", 0.6667, 0.3333, 0.1758], ["C", 0.8333, 0.6667, 0.1758], ["C", 0.8333, 0.1667, 0.1758], ["Si", 1.0, 0.5, 0.2165], ["Si", 0.1667, 0.8333, 0.2165], ["Si", 0.0, 0.0, 0.2165], ["Si", 0.1667, 0.3333, 0.2165], ["Si", 0.3333, 0.6667, 0.2165], ["Si", 0.3333, 0.1667, 0.2165], ["Si", 0.5, 0.5, 0.2165], ["Si", 0.6667, 0.8333, 0.2165], ["Si", 0.5, 1.0, 0.2165], ["Si", 0.6667, 0.3333, 0.2165], ["Si", 0.8333, 0.6667, 0.2165], ["Si", 0.8333, 0.1667, 0.2165], ["C", 0.1667, 0.6667, 0.23], ["C", 0.3333, 0.0, 0.23], ["C", 0.1667, 0.1667, 0.23], ["C", 0.3333, 0.5, 0.23], ["C", 0.5, 0.8333, 0.23], ["C", 0.5, 0.3333, 0.23], ["C", 0.6667, 0.6667, 0.23], ["C", 0.8333, 0.0, 0.23], ["C", 0.6667, 0.1667, 0.23], ["C", 0.8333, 0.5, 0.23], ["C", 0.0, 0.8333, 0.23], ["C", 0.0, 0.3333, 0.23], ["H", 0.1667, 0.6667, 0.253], ["H", 0.3333, 0.0, 0.253], ["H", 0.1667, 0.1667, 0.253], ["H", 0.3333, 0.5, 0.253], ["H", 0.5, 0.8333, 0.253], ["H", 0.5, 0.3333, 0.253], ["H", 0.6667, 0.6667, 0.253], ["H", 0.8333, 0.0, 0.253], ["H", 0.6667, 0.1667, 0.253], ["H", 0.8333, 0.5, 0.253], ["H", 0.0, 0.8333, 0.253], ["H", 0.0, 0.3333, 0.253], ["N", 0.9662, 0.4669, 0.6283], ["In", 0.7787, 0.8338, 0.9467], ["O", 0.3236, 0.1546, 0.6222], ["In", 0.1722, 0.9494, 0.762], ["O", 0.0316, 0.1275, 0.8437], ["O", 0.8048, 0.2745, 0.6656], ["O", 0.5095, 0.8455, 0.7174], ["O", 0.7069, 0.8136, 0.7724], ["In", 0.2119, 0.2841, 0.8732], ["O", 0.5332, 0.8867, 0.781], ["O", 0.8502, 0.3511, 0.9157], ["O", 0.2722, 0.3721, 0.7583], ["B", 0.7543, 0.9754, 0.8917], ["O", 0.7694, 0.6361, 0.7571], ["In", 0.6565, 0.6745, 0.6489], ["In", 0.9443, 0.6261, 0.6575], ["O", 0.1639, 0.3363, 0.6238], ["In", 0.836, 0.0293, 0.65], ["N", 0.5999, 0.1982, 0.6978], ["O", 0.3286, 0.3547, 0.8317], ["O", 0.3662, 0.3869, 0.9102], ["N", 0.7471, 0.9602, 0.6901], ["O", 0.1489, 0.8303, 0.6265], ["O", 0.8247, 0.0793, 0.8131], ["O", 0.4971, 0.264, 0.7849], ["In", 0.7236, 0.5827, 0.7119], ["O", 0.6718, 0.1985, 0.7695], ["In", 0.3842, 0.5295, 0.7125], ["O", 0.9973, 0.4906, 0.9648], ["O", 0.5044, 0.865, 0.6676], ["O", 0.0531, 0.1689, 0.7737], ["B", 0.8448, 0.0525, 0.7111], ["O", 0.6602, 0.3276, 0.964], ["O", 0.8005, 0.8926, 0.905], ["O", 0.3405, 0.6683, 0.6239], ["O", 0.3187, 0.1446, 0.871], ["O", 0.0869, 0.7304, 0.7452], ["In", 0.4139, 0.2115, 0.717], ["B", 0.0001, 0.6927, 0.8567], ["N", 0.8214, 0.4613, 0.6977], ["B", 0.5803, 0.1986, 0.7902], ["O", 0.9952, 0.1248, 0.7064], ["O", 0.5539, 0.1255, 0.816], ["B", 0.585, 0.8428, 0.6913], ["In", 0.5255, 0.4695, 0.7712], ["In", 0.5447, 0.3869, 0.9328], ["O", 0.8391, 0.1921, 0.6225], ["In", 0.0322, 0.4534, 0.8391], ["O", 0.7781, 0.9937, 0.8604], ["B", 0.1679, 0.2261, 0.7565], ["In", 0.212, 0.5224, 0.773], ["N", 0.428, 0.7762, 0.8413], ["In", 0.0199, 0.521, 0.718], ["O", 0.0907, 0.9708, 0.6934], ["B", 0.8918, 0.1223, 0.8436], ["O", 0.0662, 0.1968, 0.9072], ["O", 0.2203, 0.4912, 0.862], ["In", 0.5873, 0.0519, 0.7344], ["In", 0.2756, 0.8195, 0.8181], ["O", 0.4947, 0.995, 0.9635], ["O", 0.2811, 0.0238, 0.9156], ["In", 0.3052, 0.8358, 0.9386], ["O", 0.7896, 0.476, 0.8078], ["In", 0.6145, 0.9666, 0.8282], ["In", 0.8744, 0.1959, 0.7752], ["In", 0.6524, 0.1549, 0.9342], ["O", 0.9769, 0.4149, 0.7585], ["B", 0.8316, 0.3195, 0.6361], ["O", 0.8342, 0.6739, 0.6236], ["O", 0.5644, 0.6933, 0.6894], ["In", 0.9223, 0.5871, 0.9336], ["B", 0.7415, 0.3139, 0.6886], ["O", 0.3522, 0.1926, 0.9646], ["B", 0.8027, 0.7639, 0.772], ["N", 0.1897, 0.1302, 0.7358], ["O", 0.5044, 0.5148, 0.9641], ["O", 0.2491, 0.5951, 0.7306], ["O", 0.4562, 0.632, 0.7802], ["In", 0.4009, 0.2015, 0.8293], ["In", 0.9494, 0.6005, 0.7797], ["N", 0.8333, 0.6786, 0.9621], ["O", 0.614, 0.3873, 0.8448], ["In", 0.3373, 0.3393, 0.648], ["O", 0.4098, 0.7277, 0.9142], ["In", 0.4266, 0.5765, 0.8326], ["O", 0.3499, 0.1761, 0.6731], ["O", 0.7979, 0.085, 0.736], ["N", 0.1271, 0.601, 0.8039], ["O", 0.692, 0.3161, 0.6249], ["O", 0.3289, 0.678, 0.9669], ["In", 0.7275, 0.374, 0.8811], ["B", 0.6809, 0.4805, 0.8225], ["In", 0.1591, 0.9951, 0.6516], ["O", 0.9982, 0.0071, 0.9641], ["O", 0.6815, 0.0351, 0.903], ["N", 0.2318, 0.9891, 0.8067], ["O", 0.9971, 0.0104, 0.626], ["B", 0.3802, 0.1234, 0.8966], ["O", 0.9352, 0.5462, 0.8635], ["B", 0.5636, 0.7799, 0.7771], ["O", 0.8943, 0.2525, 0.8521], ["In", 0.1805, 0.1462, 0.9373], ["In", 0.5173, 0.1373, 0.6541], ["N", 0.1747, 0.3406, 0.9609], ["In", 0.2906, 0.8002, 0.7107], ["In", 0.9947, 0.3089, 0.9361], ["O", 0.1587, 0.8392, 0.9662], ["O", 0.7313, 0.5286, 0.9095], ["O", 0.2526, 0.4212, 0.6782], ["N", 0.5115, 0.4398, 0.7257], ["In", 0.3452, 0.5334, 0.9381], ["O", 0.8253, 0.7128, 0.6774], ["N", 0.5323, 0.2114, 0.904], ["In", 0.2722, 0.6927, 0.8811], ["O", 0.9246, 0.7537, 0.8469], ["O", 0.9371, 0.8331, 0.7846], ["B", 0.5358, 0.8838, 0.6388], ["O", 0.8204, 0.1598, 0.9638], ["In", 0.0294, 0.9491, 0.8264], ["B", 0.0887, 0.0712, 0.7109], ["O", 0.1286, 0.6744, 0.9147], ["N", 0.5138, 0.4918, 0.6265], ["O", 0.362, 0.9944, 0.7343], ["N", 0.1344, 0.6573, 0.6812], ["N", 0.6492, 0.8519, 0.6268], ["O", 0.6164, 0.5594, 0.8121], ["N", 0.5015, 0.9838, 0.6247], ["In", 0.1765, 0.5278, 0.6508], ["O", 0.1522, 0.7692, 0.857]]}, "structure_after_r2scan": {"lattice_angstrom": [[9.228, 5.328, 0.0], [-9.228, 5.328, 0.0], [0.0, 0.0, 46.525]], "sites_fractional": [["Si", 0.9936, 0.4936, 0.5903], ["Si", 0.1636, 0.8321, 0.5905], ["Si", 0.9987, 0.0012, 0.5893], ["Si", 0.1674, 0.3342, 0.5884], ["Si", 0.3388, 0.6698, 0.5891], ["Si", 0.3298, 0.1623, 0.5868], ["Si", 0.5027, 0.4975, 0.5903], ["Si", 0.6611, 0.8312, 0.5892], ["Si", 0.498, 0.9954, 0.5889], ["Si", 0.6674, 0.3296, 0.5895], ["Si", 0.8335, 0.6683, 0.5882], ["Si", 0.8327, 0.1692, 0.587], ["C", 0.1646, 0.6637, 0.5781], ["C", 0.3308, 0.9956, 0.5755], ["C", 0.164, 0.1661, 0.5751], ["C", 0.3353, 0.501, 0.576], ["C", 0.4988, 0.832, 0.5742], ["C", 0.5002, 0.3297, 0.5759], ["C", 0.6662, 0.6668, 0.5757], ["C", 0.8314, 0.9996, 0.5765], ["C", 0.6644, 0.1645, 0.5749], ["C", 0.8313, 0.4987, 0.5759], ["C", 0.001, 0.8356, 0.5756], ["C", 0.0003, 0.3336, 0.5749], ["Si", 0.1659, 0.6659, 0.5358], ["Si", 0.3326, 0.9986, 0.5349], ["Si", 0.1657, 0.1664, 0.5347], ["Si", 0.3341, 0.5005, 0.5353], ["Si", 0.4999, 0.833, 0.5345], ["Si", 0.5007, 0.3329, 0.5351], ["Si", 0.666, 0.6666, 0.5351], ["Si", 0.833, 0.9996, 0.5351], ["Si", 0.6657, 0.1662, 0.5347], ["Si", 0.8327, 0.4993, 0.5351], ["Si", 0.0007, 0.8344, 0.535], ["Si", 0.0003, 0.3339, 0.5346], ["C", 0.1667, 0.5, 0.5215], ["C", 0.3333, 0.8333, 0.5215], ["C", 0.1667, 1.0, 0.5215], ["C", 0.3333, 0.3333, 0.5215], ["C", 0.5, 0.6667, 0.5215], ["C", 0.5, 0.1667, 0.5215], ["C", 0.6667, 0.5, 0.5215], ["C", 0.8333, 0.8333, 0.5215], ["C", 0.6667, 1.0, 0.5215], ["C", 0.8333, 0.3333, 0.5215], ["C", 0.0, 0.6667, 0.5215], ["C", 0.0, 0.1667, 0.5215], ["Si", 0.1667, 0.5, 0.4808], ["Si", 0.3333, 0.8333, 0.4808], ["Si", 0.1667, 1.0, 0.4808], ["Si", 0.3333, 0.3333, 0.4808], ["Si", 0.5, 0.6667, 0.4808], ["Si", 0.5, 0.1667, 0.4808], ["Si", 0.6667, 0.5, 0.4808], ["Si", 0.8333, 0.8333, 0.4808], ["Si", 0.6667, 1.0, 0.4808], ["Si", 0.8333, 0.3333, 0.4808], ["Si", 0.0, 0.6667, 0.4808], ["Si", 0.0, 0.1667, 0.4808], ["C", 0.1667, 0.6667, 0.4672], ["C", 0.3333, 0.0, 0.4672], ["C", 0.1667, 0.1667, 0.4672], ["C", 0.3333, 0.5, 0.4672], ["C", 0.5, 0.8333, 0.4672], ["C", 0.5, 0.3333, 0.4672], ["C", 0.6667, 0.6667, 0.4672], ["C", 0.8333, 0.0, 0.4672], ["C", 0.6667, 0.1667, 0.4672], ["C", 0.8333, 0.5, 0.4672], ["C", 0.0, 0.8333, 0.4672], ["C", 0.0, 0.3333, 0.4672], ["Si", 0.1667, 0.6667, 0.4267], ["Si", 0.3333, 0.0, 0.4267], ["Si", 0.1667, 0.1667, 0.4267], ["Si", 0.3333, 0.5, 0.4267], ["Si", 0.5, 0.8333, 0.4267], ["Si", 0.5, 0.3333, 0.4267], ["Si", 0.6667, 0.6667, 0.4267], ["Si", 0.8333, 0.0, 0.4267], ["Si", 0.6667, 0.1667, 0.4267], ["Si", 0.8333, 0.5, 0.4267], ["Si", 0.0, 0.8333, 0.4267], ["Si", 0.0, 0.3333, 0.4267], ["C", 1.0, 0.5, 0.4133], ["C", 0.1667, 0.8333, 0.4133], ["C", 0.0, 0.0, 0.4133], ["C", 0.1667, 0.3333, 0.4133], ["C", 0.3333, 0.6667, 0.4133], ["C", 0.3333, 0.1667, 0.4133], ["C", 0.5, 0.5, 0.4133], ["C", 0.6667, 0.8333, 0.4133], ["C", 0.5, 1.0, 0.4133], ["C", 0.6667, 0.3333, 0.4133], ["C", 0.8333, 0.6667, 0.4133], ["C", 0.8333, 0.1667, 0.4133], ["Si", 1.0, 0.5, 0.3725], ["Si", 0.1667, 0.8333, 0.3725], ["Si", 0.0, 0.0, 0.3725], ["Si", 0.1667, 0.3333, 0.3725], ["Si", 0.3333, 0.6667, 0.3725], ["Si", 0.3333, 0.1667, 0.3725], ["Si", 0.5, 0.5, 0.3725], ["Si", 0.6667, 0.8333, 0.3725], ["Si", 0.5, 1.0, 0.3725], ["Si", 0.6667, 0.3333, 0.3725], ["Si", 0.8333, 0.6667, 0.3725], ["Si", 0.8333, 0.1667, 0.3725], ["C", 0.1667, 0.6667, 0.359], ["C", 0.3333, 0.0, 0.359], ["C", 0.1667, 0.1667, 0.359], ["C", 0.3333, 0.5, 0.359], ["C", 0.5, 0.8333, 0.359], ["C", 0.5, 0.3333, 0.359], ["C", 0.6667, 0.6667, 0.359], ["C", 0.8333, 0.0, 0.359], ["C", 0.6667, 0.1667, 0.359], ["C", 0.8333, 0.5, 0.359], ["C", 0.0, 0.8333, 0.359], ["C", 0.0, 0.3333, 0.359], ["H", 0.1667, 0.6667, 0.336], ["H", 0.3333, 0.0, 0.336], ["H", 0.1667, 0.1667, 0.336], ["H", 0.3333, 0.5, 0.336], ["H", 0.5, 0.8333, 0.336], ["H", 0.5, 0.3333, 0.336], ["H", 0.6667, 0.6667, 0.336], ["H", 0.8333, 0.0, 0.336], ["H", 0.6667, 0.1667, 0.336], ["H", 0.8333, 0.5, 0.336], ["H", 0.0, 0.8333, 0.336], ["H", 0.0, 0.3333, 0.336], ["Si", 0.0009, 0.4978, 0.9999], ["Si", 0.1649, 0.8339, 0.0003], ["Si", 0.0029, 0.9995, 0.9989], ["Si", 0.1679, 0.3345, 0.998], ["Si", 0.3297, 0.6659, 0.0014], ["Si", 0.3392, 0.1706, 0.9994], ["Si", 0.5002, 0.5011, 0.9993], ["Si", 0.6661, 0.8336, 0.0078], ["Si", 0.4992, 0.0012, 0.999], ["Si", 0.6681, 0.3343, 0.999], ["Si", 0.8381, 0.6688, 0.9984], ["Si", 0.8316, 0.168, 0.9996], ["C", 0.165, 0.6667, 0.0142], ["C", 0.3347, 0.0014, 0.0133], ["C", 0.1683, 0.1671, 0.0123], ["C", 0.334, 0.5003, 0.0133], ["C", 0.4994, 0.8347, 0.0139], ["C", 0.5036, 0.3372, 0.0133], ["C", 0.6681, 0.6669, 0.0131], ["C", 0.8351, 0.0013, 0.0129], ["C", 0.6657, 0.1664, 0.0131], ["C", 0.8343, 0.5007, 0.0128], ["C", 0.9994, 0.8348, 0.0138], ["C", 0.0005, 0.331, 0.0133], ["Si", 0.1655, 0.6661, 0.0541], ["Si", 0.3337, 0.0007, 0.0537], ["Si", 0.1671, 0.1665, 0.0533], ["Si", 0.3325, 0.4989, 0.0537], ["Si", 0.4992, 0.8338, 0.0549], ["Si", 0.5005, 0.3339, 0.0537], ["Si", 0.6669, 0.6659, 0.0546], ["Si", 0.8344, 0.0007, 0.0546], ["Si", 0.6662, 0.1672, 0.0537], ["Si", 0.8338, 0.5004, 0.0534], ["Si", 0.0002, 0.8335, 0.0539], ["Si", 0.0002, 0.3331, 0.0537], ["C", 0.1667, 0.5, 0.0675], ["C", 0.3333, 0.8333, 0.0675], ["C", 0.1667, 1.0, 0.0675], ["C", 0.3333, 0.3333, 0.0675], ["C", 0.5, 0.6667, 0.0675], ["C", 0.5, 0.1667, 0.0675], ["C", 0.6667, 0.5, 0.0675], ["C", 0.8333, 0.8333, 0.0675], ["C", 0.6667, 1.0, 0.0675], ["C", 0.8333, 0.3333, 0.0675], ["C", 0.0, 0.6667, 0.0675], ["C", 0.0, 0.1667, 0.0675], ["Si", 0.1667, 0.5, 0.1082], ["Si", 0.3333, 0.8333, 0.1082], ["Si", 0.1667, 1.0, 0.1082], ["Si", 0.3333, 0.3333, 0.1082], ["Si", 0.5, 0.6667, 0.1082], ["Si", 0.5, 0.1667, 0.1082], ["Si", 0.6667, 0.5, 0.1082], ["Si", 0.8333, 0.8333, 0.1082], ["Si", 0.6667, 1.0, 0.1082], ["Si", 0.8333, 0.3333, 0.1082], ["Si", 0.0, 0.6667, 0.1082], ["Si", 0.0, 0.1667, 0.1082], ["C", 0.1667, 0.6667, 0.1218], ["C", 0.3333, 0.0, 0.1218], ["C", 0.1667, 0.1667, 0.1218], ["C", 0.3333, 0.5, 0.1218], ["C", 0.5, 0.8333, 0.1218], ["C", 0.5, 0.3333, 0.1218], ["C", 0.6667, 0.6667, 0.1218], ["C", 0.8333, 0.0, 0.1218], ["C", 0.6667, 0.1667, 0.1218], ["C", 0.8333, 0.5, 0.1218], ["C", 0.0, 0.8333, 0.1218], ["C", 0.0, 0.3333, 0.1218], ["Si", 0.1667, 0.6667, 0.1624], ["Si", 0.3333, 0.0, 0.1624], ["Si", 0.1667, 0.1667, 0.1624], ["Si", 0.3333, 0.5, 0.1624], ["Si", 0.5, 0.8333, 0.1624], ["Si", 0.5, 0.3333, 0.1624], ["Si", 0.6667, 0.6667, 0.1624], ["Si", 0.8333, 0.0, 0.1624], ["Si", 0.6667, 0.1667, 0.1624], ["Si", 0.8333, 0.5, 0.1624], ["Si", 0.0, 0.8333, 0.1624], ["Si", 0.0, 0.3333, 0.1624], ["C", 1.0, 0.5, 0.1758], ["C", 0.1667, 0.8333, 0.1758], ["C", 0.0, 0.0, 0.1758], ["C", 0.1667, 0.3333, 0.1758], ["C", 0.3333, 0.6667, 0.1758], ["C", 0.3333, 0.1667, 0.1758], ["C", 0.5, 0.5, 0.1758], ["C", 0.6667, 0.8333, 0.1758], ["C", 0.5, 1.0, 0.1758], ["C", 0.6667, 0.3333, 0.1758], ["C", 0.8333, 0.6667, 0.1758], ["C", 0.8333, 0.1667, 0.1758], ["Si", 1.0, 0.5, 0.2165], ["Si", 0.1667, 0.8333, 0.2165], ["Si", 0.0, 0.0, 0.2165], ["Si", 0.1667, 0.3333, 0.2165], ["Si", 0.3333, 0.6667, 0.2165], ["Si", 0.3333, 0.1667, 0.2165], ["Si", 0.5, 0.5, 0.2165], ["Si", 0.6667, 0.8333, 0.2165], ["Si", 0.5, 1.0, 0.2165], ["Si", 0.6667, 0.3333, 0.2165], ["Si", 0.8333, 0.6667, 0.2165], ["Si", 0.8333, 0.1667, 0.2165], ["C", 0.1667, 0.6667, 0.23], ["C", 0.3333, 0.0, 0.23], ["C", 0.1667, 0.1667, 0.23], ["C", 0.3333, 0.5, 0.23], ["C", 0.5, 0.8333, 0.23], ["C", 0.5, 0.3333, 0.23], ["C", 0.6667, 0.6667, 0.23], ["C", 0.8333, 0.0, 0.23], ["C", 0.6667, 0.1667, 0.23], ["C", 0.8333, 0.5, 0.23], ["C", 0.0, 0.8333, 0.23], ["C", 0.0, 0.3333, 0.23], ["H", 0.1667, 0.6667, 0.253], ["H", 0.3333, 0.0, 0.253], ["H", 0.1667, 0.1667, 0.253], ["H", 0.3333, 0.5, 0.253], ["H", 0.5, 0.8333, 0.253], ["H", 0.5, 0.3333, 0.253], ["H", 0.6667, 0.6667, 0.253], ["H", 0.8333, 0.0, 0.253], ["H", 0.6667, 0.1667, 0.253], ["H", 0.8333, 0.5, 0.253], ["H", 0.0, 0.8333, 0.253], ["H", 0.0, 0.3333, 0.253], ["N", 0.9669, 0.463, 0.6281], ["In", 0.8397, 0.82, 0.9368], ["O", 0.3174, 0.1516, 0.6217], ["In", 0.1672, 0.9198, 0.7608], ["O", 0.0256, 0.108, 0.8448], ["O", 0.8057, 0.2778, 0.6668], ["O", 0.5137, 0.8244, 0.7174], ["O", 0.7064, 0.7993, 0.7732], ["In", 0.2087, 0.2657, 0.8734], ["O", 0.5292, 0.869, 0.7789], ["O", 0.8532, 0.3407, 0.9151], ["O", 0.2705, 0.3461, 0.7604], ["B", 0.77, 0.9651, 0.8919], ["O", 0.7583, 0.6139, 0.758], ["In", 0.666, 0.6656, 0.6493], ["In", 0.9691, 0.6394, 0.6529], ["O", 0.1711, 0.3386, 0.6237], ["In", 0.8169, 0.0146, 0.6476], ["N", 0.5939, 0.1665, 0.6991], ["O", 0.3234, 0.3364, 0.8317], ["O", 0.3631, 0.3703, 0.9116], ["N", 0.7444, 0.946, 0.6885], ["O", 0.1487, 0.8273, 0.6265], ["O", 0.8232, 0.0542, 0.8132], ["O", 0.4993, 0.2456, 0.7851], ["In", 0.7255, 0.5448, 0.7137], ["O", 0.6757, 0.1786, 0.7712], ["In", 0.3912, 0.5158, 0.712], ["O", 0.0003, 0.4812, 0.9654], ["O", 0.4867, 0.8351, 0.668], ["O", 0.0542, 0.1359, 0.7752], ["B", 0.8412, 0.0313, 0.7106], ["O", 0.6655, 0.3249, 0.9638], ["O", 0.8217, 0.8721, 0.8972], ["O", 0.362, 0.6896, 0.6251], ["O", 0.3237, 0.1346, 0.8714], ["O", 0.0694, 0.7004, 0.7454], ["In", 0.4114, 0.1868, 0.717], ["B", 0.0016, 0.6813, 0.856], ["N", 0.811, 0.408, 0.7117], ["B", 0.5831, 0.1817, 0.7912], ["O", 0.9926, 0.1022, 0.7074], ["O", 0.552, 0.1079, 0.8171], ["B", 0.5845, 0.8243, 0.6906], ["In", 0.5192, 0.4471, 0.7711], ["In", 0.5469, 0.379, 0.9336], ["O", 0.8372, 0.1896, 0.623], ["In", 0.0376, 0.4437, 0.8386], ["O", 0.7691, 0.9953, 0.8617], ["B", 0.1687, 0.1995, 0.7577], ["In", 0.2152, 0.506, 0.7726], ["N", 0.4261, 0.7579, 0.8408], ["In", 0.0282, 0.5084, 0.7183], ["O", 0.091, 0.9532, 0.6924], ["B", 0.8895, 0.1095, 0.8432], ["O", 0.063, 0.1797, 0.9074], ["O", 0.2204, 0.4755, 0.8631], ["In", 0.5805, 0.0225, 0.738], ["In", 0.2736, 0.8047, 0.818], ["O", 0.4963, 0.9894, 0.9637], ["O", 0.2877, 0.0119, 0.9156], ["In", 0.3043, 0.8298, 0.939], ["O", 0.7836, 0.4566, 0.8081], ["In", 0.6117, 0.9477, 0.8275], ["In", 0.8801, 0.1723, 0.7749], ["In", 0.6552, 0.1444, 0.9347], ["O", 0.9868, 0.3899, 0.7602], ["B", 0.8277, 0.3179, 0.6368], ["O", 0.8414, 0.6803, 0.623], ["O", 0.5693, 0.6788, 0.6886], ["In", 0.9203, 0.5628, 0.9342], ["B", 0.7392, 0.2887, 0.6931], ["O", 0.3589, 0.1882, 0.9647], ["B", 0.798, 0.7441, 0.7722], ["N", 0.1897, 0.1072, 0.7358], ["O", 0.5065, 0.5125, 0.964], ["O", 0.2513, 0.5788, 0.7296], ["O", 0.4558, 0.6152, 0.7773], ["In", 0.397, 0.1835, 0.829], ["In", 0.9426, 0.5693, 0.7795], ["N", 0.8316, 0.6635, 0.9621], ["O", 0.6094, 0.373, 0.8452], ["In", 0.3465, 0.3329, 0.6479], ["O", 0.4119, 0.7191, 0.9139], ["In", 0.4256, 0.5582, 0.8341], ["O", 0.356, 0.1655, 0.6728], ["O", 0.7932, 0.0586, 0.736], ["N", 0.1302, 0.5881, 0.8034], ["O", 0.6907, 0.3127, 0.6255], ["O", 0.333, 0.6767, 0.9669], ["In", 0.7288, 0.367, 0.881], ["B", 0.676, 0.4643, 0.8226], ["In", 0.1597, 0.9977, 0.6506], ["O", 0.9979, 0.0014, 0.9632], ["O", 0.7166, 0.0142, 0.9119], ["N", 0.2293, 0.9727, 0.8057], ["O", 0.9944, 0.0087, 0.6258], ["B", 0.386, 0.1119, 0.8967], ["O", 0.9371, 0.5344, 0.863], ["B", 0.5614, 0.762, 0.7755], ["O", 0.895, 0.2432, 0.8493], ["In", 0.1917, 0.1536, 0.9382], ["In", 0.5227, 0.1133, 0.6561], ["N", 0.1761, 0.3356, 0.9609], ["In", 0.3059, 0.7851, 0.7052], ["In", 0.9927, 0.2929, 0.9365], ["O", 0.1568, 0.8348, 0.9661], ["O", 0.7334, 0.5228, 0.9095], ["O", 0.2557, 0.4091, 0.678], ["N", 0.5072, 0.4154, 0.7254], ["In", 0.3456, 0.5279, 0.9386], ["O", 0.819, 0.6609, 0.6778], ["N", 0.5393, 0.2001, 0.9039], ["In", 0.2687, 0.6774, 0.8816], ["O", 0.9275, 0.7414, 0.8453], ["O", 0.9338, 0.8137, 0.7838], ["B", 0.4942, 0.832, 0.637], ["O", 0.8211, 0.1571, 0.9647], ["In", 0.0242, 0.9364, 0.8239], ["B", 0.0878, 0.0503, 0.7111], ["O", 0.128, 0.6631, 0.9152], ["N", 0.5168, 0.49, 0.6263], ["O", 0.354, 0.9617, 0.7331], ["N", 0.1328, 0.6393, 0.6799], ["N", 0.6399, 0.8321, 0.6266], ["O", 0.6102, 0.5417, 0.8121], ["N", 0.4944, 0.9671, 0.625], ["In", 0.176, 0.5105, 0.6503], ["O", 0.1543, 0.7569, 0.857]]}, "definitions": "The barrier for holes is the channel's valence edge less the insulator's, and that for electrons is the insulator's conduction edge less the channel's. By our own rule, the glass's valence edge passes over one filled level for every 20 anions, which in oxides usually puts it 0.2 to 0.7 eV under the highest, and with nitrogen can put it further. Its conduction edge passes over up to as many empty levels that are spread over fewer than ten atoms.", "notes_on_the_results": {"known_limit": "Against 12 measured cases on GaN and SiC, ten of this method's conduction edges were within about 0.8 eV, as often high as low. MgO's was about 3 eV too low, and that of an oxide of Al and Ti 1.5 eV too high. So a change in the barrier for electrons between insulators was no better than predicting none. "}, "run_times": ["r²SCAN and HSE06 on the channel's crystal (8 atoms): 8 s on 16 vCPUs (Intel Xeon).", "melt, quench and vibrations of the glass with PET-MAD, 6 runs (125 atoms): 2,377 to 2,648 s each on 4 vCPUs (AMD EPYC).", "r²SCAN relaxation of the glass in the DFT code, 6 runs (125 atoms): 367 to 990 s each on 16 vCPUs (AMD EPYC, Intel Xeon).", "levels of the glass in the DFT code, once with HSE06 and twice with dielectric-dependent PBE0, 5 runs (125 atoms): 336 to 1,055 s each on 16 vCPUs (AMD EPYC, Intel Xeon).", "melt and quench of the insulator on the channel with PET-MAD, 10 runs (297 atoms): 1,058 to 1,711 s each on 16 vCPUs (AMD EPYC, Intel Xeon).", "r²SCAN relaxation of the stack in the DFT code, 10 runs (393 atoms): 274 to 633 s each on 16 vCPUs (AMD EPYC, Intel Xeon)."]}